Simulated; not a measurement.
{"formula": "SrPd2In", "space_group": "Pmma", "property": "orbital make-up of the electronic states", "method": {"name": "r²SCAN, with Löwdin's projections of the states", "program": "our DFT code", "known_error": "In our tests on 61 crystals, our DFT code and VASP agreed within 0.05 eV on a centre and 1 point on a share nine times in ten, but another choice of orbitals often changes a share by 10 to 60% of itself, and typically moves a centre by 0.1 eV, or by 0.3 for an early metal's d and 0.7 for a metal's p."}, "notes": ["Our DFT code projects the states on free atoms' orbitals, made orthogonal by Löwdin's method, and our own script averages over energy, so counts and shares are approximate.", "A shell's centre is the mean energy of the middle 80% of its filled states, over all its element's atoms, and its marks are the means around their 10% and 90% points. Its count includes its share of the bonds, so a formally empty shell has one too.", "Energies are from the Fermi level, and states are counted down to −12 eV, or −17 for In 5s and In 5p. A shell may have gaps between its marks, so its centre is a mean and needn't be a level. Weight in a distant band can pull a mark far out, and the centre too.", "Densities of states are of both spins, and are converged to about 5%, except beside narrow peaks and in dips. Those at the Fermi level are averaged over about 0.1 eV, so beside a steep edge they take in its tail.", "The rest of the states lies in shells that aren't named, such as most elements' outer s, or in no orbital, as between the atoms. Most metals' empty p shells aren't projected on, so their neighbours' counts and shares take in part of that weight.", "The empty d shell of Sr is projected on for the shares, and not for the counts.", "The d shell of Sr is wide enough to take in part of the neighbours' states, so its weight at the Fermi level can be too high.", "These states are calculated without spin–orbit coupling, which would split In 5p."], "structure": {"cell": {"a": 5.651, "b": 4.477, "c": 7.189}, "sites": [["Sr", "2e", 0.25, 0, 0.2823], ["Pd", "2b", 0, 0.5, 0], ["Pd", "2e", 0.25, 0, 0.8632], ["In", "2f", 0.25, 0.5, 0.6592]], "relaxed_in": "r²SCAN", "starting_structure": "a calculated one from the Alexandria database"}, "values": {"filled_shells": {"Pd 4d": {"electrons_per_atom": 9.5, "centre_eV": -2.69, "lower_mark_eV": -4.0, "upper_mark_eV": -1.3}, "In 5s": {"electrons_per_atom": 1.4, "centre_eV": -5.48, "lower_mark_eV": -7.0, "upper_mark_eV": -1.8}, "In 5p": {"electrons_per_atom": 2.3, "centre_eV": -2.09, "lower_mark_eV": -4.5, "upper_mark_eV": -0.3}}, "states_at_the_fermi_level_per_eV_per_atom": 0.39, "mean_states_per_eV_per_atom_in_ranges_from_the_fermi_level": {"−1.5 to 0 eV": 0.62, "−0.3 to 0 eV": 0.4, "0 to 0.3 eV": 0.37, "0 to 1.5 eV": 0.4}, "shares_at_the_fermi_level_percent": {"In 5p": 36, "Pd 4d": 29, "Sr 4d": 17, "In 5s": 3, "the rest": 14}, "states_at_the_fermi_level_per_eV_per_atom_of_its_element": {"Sr 4d": 0.27, "Pd 4d": 0.22, "In 5s": 0.05, "In 5p": 0.57}}, "ground_state": {"method": "r²SCAN", "program": "our DFT code", "energy_above_hull_meV_per_atom": 43, "magnetic_order": "none"}, "notes_on_the_results": {"notes": ["Within 1.5 eV of the Fermi level the density of states, per eV and atom and averaged over about 0.1 eV, is highest (1.22) at the lower end of that range. Within 1.5 eV of the Fermi level it is lowest (0.34) at +0.30 eV.", "The remaining notes are on the crystal's structure and ground state.", "Another structure of this formula, one from OQMD in space group P6_3/mmc, lies 31 meV per atom below the crystal."]}, "run_times": {"this_property": ["Our DFT code, r²SCAN single point with density of states, 2 runs (8 atoms, 280 k-points, 1,620-point k-mesh for the density of states): 31 to 41 s each on 16 vCPUs (Intel Xeon).", "Of these, the runs added for the analysis of the shells (methods run: r²SCAN) used 8.3 vCPU-minutes.", "Of these, the runs added for the analysis of the Fermi level (methods run: r²SCAN) used 11 vCPU-minutes.", "A calculation may also rest on runs that weren't added for it."]}}